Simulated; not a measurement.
{"formula": "LuPtAl", "space_group": "Pnma", "property": "relaxed structure and formation energy", "method": {"name": "r²SCAN", "program": "dft", "known_error": "On alloys and other crystals with few anions or none in our tests, it missed measured formation enthalpies by 0.05 eV per atom and volumes by 1.5% on average. Its competing phases and elements may have used one too. Put on one zero, their energies agreed within 0.13 meV per atom in nine of ten, but about one magnetic run in fifty ended in another state."}, "notes": ["A learned potential took the relaxation's first steps, and DFT finished it. No distortion of lower symmetry was looked for, except any that an order of spins or orbitals brings, so the crystal may be unstable against one.", "The values with spin–orbit coupling rest on a further run, with no atom moved. All the others leave it out.", "The hull is built from a list of measured and predicted phases of these elements, in the same method. Most of those were relaxed by a learned potential and then loosely by DFT, which in a few left the potential's cell as it was.", "In our tests the cohesive energies of 22 transition metals missed by 0.4 eV per atom on average, and a compound carries its elements' errors in proportion.", "The states at the Fermi level are averaged over about 0.1 eV.", "The formation energy is relative to hcp Lu (ferromagnetic in r²SCAN, unlike the real metal; the moments lower it by about 25 meV per atom), fcc Pt and fcc Al."], "caution": "Some of these results are doubtful; see the notes after them.", "structure": {"cell": {"a": 6.728, "b": 4.354, "c": 7.661}, "sites": [["Lu", "4c", 0.0275, 0.25, 0.1814], ["Pt", "4c", 0.2692, 0.25, 0.8819], ["Al", "4c", 0.1454, 0.25, 0.5626]], "relaxed_in": "r²SCAN", "before_relaxation": {"source": "a calculated one from the Materials Project", "space_group": "Pnma", "cell": {"a": 6.733, "b": 4.338, "c": 7.669}, "sites": [["Lu", "4c", 0.0286, 0.25, 0.1807], ["Pt", "4c", 0.2674, 0.25, 0.8812], ["Al", "4c", 0.1436, 0.25, 0.5625]]}}, "values": {"formation_energy_eV_per_atom": -1.252, "energy_above_hull_meV_per_atom": 0, "cohesive_energy_eV_per_atom": 5.79, "band_gap_eV": 0.0, "states_at_fermi_level_per_eV_per_atom": 0.39, "unenhanced_sommerfeld_coefficient_mJ_per_K2_per_mol_of_atoms": 0.91, "density_g_per_cm3": 11.75, "volume_Å3_per_atom": 18.7, "magnetic_order": "none", "formation_energy_with_spin_orbit_eV_per_atom": -1.251, "band_gap_with_spin_orbit_eV": 0.0, "states_at_fermi_level_with_spin_orbit_per_eV_per_atom": 0.39, "dimensions_of_bonding": 3, "is_polar": false, "nearest_neighbours_Å": {"Pt–Al": 2.57, "Lu–Pt": 2.81}, "neighbours": {"Lu": "5 Pt (1 at 2.81, 2 at 2.99 and 2 at 3.00 Å), 6 Al at 3.03 to 3.23 Å and 4 Lu (2 at 3.52 and 2 at 3.55 Å)", "Pt": "4 Al (1 at 2.57, 1 at 2.58 and 2 at 2.64 Å) and 5 Lu (1 at 2.81, 2 at 2.99 and 2 at 3.00 Å)", "Al": "4 Pt (1 at 2.57, 1 at 2.58 and 2 at 2.64 Å), 6 Lu at 3.03 to 3.23 Å and 2 Al at 3.08 Å [distorted cuboctahedron]"}, "shortest_distances_of_other_pairs_Å": {"Pt–Pt": 3.92}, "lowest_mixture_of_other_formulas": [{"formula": "LuPtAl2", "space_group": "Cmcm", "share_of_atoms": 0.667, "formation_energy_eV_per_atom": -1.062, "structure_is_by_analogy": true}, {"formula": "LuPt", "space_group": "Pnma", "share_of_atoms": 0.333, "formation_energy_eV_per_atom": -1.38, "structure_is_from": "the Materials Project"}], "energy_above_that_mixture_meV_per_atom": -84}, "notes_on_the_results": {"notes": ["Learned potentials relaxed some other structures of this formula and put them higher, and DFT didn't calculate them, so one may still be lower. The nearest is in space group P-62m, and is estimated to lie about 20 meV per atom higher.", "The relaxed crystal is itself among the listed phases, one from the Materials Project, and the Materials Project or the COD lists a sample in its space group.", "No lower state came from starting with parallel spins."]}, "run_times": {"relaxation_and_ground_state": ["r²SCAN single point, 4 runs (12 atoms): from 12 s (144 k-points, light settings) to 26 s (144 k-points, spin-polarised, light settings) on 4 vCPUs (AMD EPYC), summing to 86 s.", "r²SCAN single point (12 atoms, 400 k-points): 12 s on 16 vCPUs (AMD EPYC).", "r²SCAN relaxation (12 atoms, 168 k-points, 6 steps): 14 s on 16 vCPUs (AMD EPYC).", "r²SCAN single point with band energies (12 atoms, 210 k-points, bands at 198 k-points): 19 s on 16 vCPUs (AMD EPYC).", "r²SCAN single point with density of states (12 atoms, 108 k-points, 864-point k-mesh for the density of states): 13 s on 16 vCPUs (AMD EPYC).", "r²SCAN+SOC single point with density of states (12 atoms, 108 k-points, 864-point k-mesh for the density of states): 48 s on 16 vCPUs (AMD EPYC).", "Together these used 34 vCPU-minutes."]}}